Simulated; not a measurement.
{"material": "amorphous Si₈₆Ti₁₄ oxide", "nominal_atomic_percent": {"O": 66.67, "Si": 28.67, "Ti": 4.67}, "how_its_cells_were_made": "The learned potential PET-MAD-S 1.6 cooled 6 melts of about 100 atoms (starting temperature 4100 to 4500 K) at 90 to 99 K/ps, with its pressure corrected to DFT's, to 45% of their starting temperature, and then to 300 K in a few ps. VASP, in r²SCAN+rVV10 without spin, then relaxed each glass's atoms and volume at 0 K. Springs kept the hot anions from pairing. So fast a quench leaves more disorder than a real glass has, and the composition may really crystallise or unmix.", "cell": "Number 4 of 6. One cell's values scatter about the glass's.", "atoms_in_the_cell": {"O": 68, "Si": 29, "Ti": 5}, "structure": {"method": "A learned potential's quench, last relaxed in r²SCAN+rVV10 by our DFT code.", "cubic_cell_side_angstrom": 11.75, "positions_angstrom": {"O": [[1.12, 6.76, 7.65], [1.46, 4.54, 8.8], [7.74, 10.54, 2.52], [6.11, 3.41, 3.4], [11.28, 8.69, 6.93], [9.16, 2.4, 1.1], [7.16, 3.91, 5.75], [3.38, 5.79, 10.14], [11.37, 1.15, 5.45], [6.84, 1.42, 0.57], [0.57, 1.89, 7.84], [8.99, 0.29, 11.15], [4.89, 4.99, 5.14], [1.77, 0.74, 9.87], [4.94, 1.13, 2.44], [7.1, 10.49, 5.04], [8.61, 5.47, 0.75], [5.29, 7.24, 8.65], [10.41, 7.51, 0.1], [7.03, 3.09, 8.12], [9.06, 10.1, 9.33], [11.67, 4.71, 6.52], [0.95, 8.63, 0.22], [9.28, 4.11, 7.24], [3.06, 9.22, 1.72], [1.88, 3.92, 11.3], [10.28, 6.47, 7.88], [7.38, 5.78, 7.69], [8.08, 2.62, 10.43], [0.92, 1.86, 0.89], [2.18, 1.14, 3.04], [0.86, 6.26, 10.82], [7.27, 5.74, 3.96], [1.21, 11.04, 1.34], [9.53, 4.47, 3.2], [11.33, 0.68, 2.83], [3.74, 10.69, 3.86], [5.85, 10.57, 0.67], [3.58, 8.12, 4.09], [11.29, 4.12, 0.73], [7.77, 7.79, 9.48], [9.41, 11.5, 4.34], [2.45, 4.75, 6.3], [9.58, 5.98, 5.35], [9.27, 7.08, 2.89], [5.13, 9.09, 6.01], [8.59, 0.86, 8.59], [6.13, 1.04, 9.43], [11.53, 8.19, 9.53], [3.9, 0.83, 11.42], [4.01, 11.31, 9.09], [5.54, 9.04, 2.69], [7.52, 8.42, 0.97], [2.25, 0.96, 5.82], [4.78, 1.62, 4.86], [4.49, 4.88, 7.86], [7.47, 9.23, 7.31], [6.42, 10.17, 9.5], [0.68, 11.18, 7.18], [5.85, 11.31, 7.21], [11.0, 0.15, 9.43], [3.76, 6.94, 6.42], [2.44, 9.19, 6.18], [0.11, 10.48, 4.56], [11.62, 2.52, 10.35], [6.13, 5.46, 9.95], [7.22, 1.06, 3.81], [2.69, 10.28, 11.05]], "Si": [[1.97, 9.79, 0.66], [6.32, 4.55, 4.54], [5.82, 1.83, 3.63], [1.25, 5.16, 7.31], [8.31, 1.66, 11.72], [4.68, 5.79, 9.2], [3.98, 9.29, 3.05], [6.38, 10.02, 6.38], [3.95, 5.36, 6.39], [0.37, 1.33, 9.36], [3.74, 8.35, 5.69], [10.19, 5.33, 6.71], [0.99, 0.73, 2.02], [3.07, 11.68, 10.35], [6.8, 6.62, 8.95], [0.55, 3.1, 11.71], [8.91, 5.82, 3.88], [10.98, 0.08, 4.28], [0.8, 0.93, 6.55], [0.06, 7.65, 11.05], [7.67, 4.24, 7.23], [7.69, 9.33, 8.92], [1.89, 5.15, 10.25], [6.68, 9.6, 1.7], [11.49, 7.55, 8.05], [5.59, 11.39, 8.81], [7.46, 1.92, 9.11], [9.43, 11.65, 9.62], [7.88, 11.34, 3.92]], "Ti": [[9.63, 4.11, 1.43], [5.32, 0.54, 0.76], [0.73, 9.75, 6.12], [8.92, 7.22, 1.1], [3.3, 0.65, 4.36]]}}, "density": {"method": "The volume that VASP's r²SCAN+rVV10 gave after the learned potential's quench.", "known_error": "It was 4% from the measured density (root mean square) in 45 oxide glasses and dense films.", "caution": "Some of these results are doubtful; see the notes after them.", "g_per_cm3": 2.19, "notes_on_the_results": {"caution": ["In this cell, 8.3% of the volume lies over 2.2 Å from any atom, where another cell of this glass has 2%. Such holes can put the density, the conductivity and the dielectric constants far under a dense film's."]}}, "thermal_conductivity": {"method": "Calculated by the harmonic theory of Allen and Feldman, in r²SCAN+rVV10 without spin, by our plane-wave PAW DFT code. That relaxed the cell's atoms again at its volume, to 0.003 eV/Å, and found its force constants by perturbation theory, at 500 eV and Γ. They were interpolated to 4×4×4 wavevectors, with the long-ranged forces of the Born charges. A mode's diffusivity sums its couplings to the others by the heat flux, and we gave that sum's delta function a Gaussian's standard deviation of 1.4 meV, which is four spacings of the lower half of the modes. The modes have Bose–Einstein statistics, and the structure is frozen at every temperature. Anharmonicity, the long free paths of sound waves, any electrons' heat and a film's interfaces are left out.", "known_error": "It usually reads low, and it failed its check on films. For about 55 bulk oxide glasses at room temperature, it gave a median 0.8 of the measured value, and 0.65 to 1.1 for eight in ten. About a quarter of those were measured as diffusivities, which we multiplied by our own heat capacities. For 19 oxide and nitride films the median was 0.8 too, but that range was 0.5 to 1.6, and it predicted the changes between one laboratory's films no better than assuming none. In–Zn and In–Ga–Zn oxides read 0.45 to 0.75, and no oxide of Hf or Zr could be checked. Other temperatures are nearly unchecked, and the cold values can be much lower still, as Si₃N₄'s was at 100 K.", "at_300_k_w_per_m_k": 0.812, "along_x_y_and_z_at_300_k_w_per_m_k": [0.981, 0.67, 0.785], "by_temperature_w_per_m_k": {"100 K": 0.43, "150 K": 0.58, "200 K": 0.682, "250 K": 0.756, "300 K": 0.812, "400 K": 0.89, "500 K": 0.94, "600 K": 0.972}}, "dielectric_response": {"method": "Perturbation theory in r²SCAN+rVV10 by our DFT code, on a shifted 2×2×2 mesh, with the ions' part from the harmonic modes at Γ. One soft mode can dominate that part in a cell.", "known_error": "These weren't themselves checked against measurements. In 356 oxide cells both constants were a median 2% above those of a method in VASP, whose static constant erred by about 25% against measured oxides. That one was 1.6 to 1.8 times too high for five of nine films with much La or Zr, and only 0.4 to 0.6 of the four highest measured constants, those of Nb₂O₅, SrTa₂O₆, LaLuO₃ and a bismuth borate.", "electronic_dielectric_constant": 2.26, "static_dielectric_constant": 4.08, "mean_born_charges_e": {"O": -1.67, "Si": 3.29, "Ti": 3.62}}, "run_times": ["r²SCAN+rVV10 relaxation, perturbation theory with a field and Allen–Feldman sums in our DFT code (102 atoms): 625 s on 16 vCPUs (AMD EPYC)."]}